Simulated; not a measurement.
{"film": "Ru", "face": "Ru(0001)", "precursor": "Ru(dmpd)2", "co_reactants": ["CH3CH2I", "H2"], "abbreviations": {"dmpd": "2,4-dimethylpentadienyl, C7H11", "Hdmpd": "2,4-dimethyl-1,3-pentadiene, C7H12"}, "about": "A calculated cycle of thermal atomic layer deposition (ALD), in growth on one face of the film itself, so it says nothing of nucleation on another material. Its values are calculated, and use a measurement only where they say so. The precursor and the process may never have been tried, and volatility wasn't calculated. * marks an adsorbed species, (g) a gas and (s) a solid. Formulas show which atoms are joined, and no multiple bonds.", "caveat": "In rev-vdW-DF2's tests of this slab with Cl, CO and an adatom, a finer k-mesh than the energies' moved an energy of adsorption by up to 0.01 eV (0.5%), a wider cell (where the site was the same) by 0.01 eV (0.6%), and more held layers by 0.07 eV (3.3%), where the percentages are of those energies' mean size.", "series": ["Thermal ALD on Ru(0001) with CH3CH2I and then H2, in which the metal's precursor changes", "Thermal ALD on Ru(0001) from Ru(dmpd)2, in which the co-reactant changes", "Thermal ALD from Ru(dmpd)2 and CH3CH2I and then H2, in which the film or its face changes"], "conditions": "Ru(dmpd)2 at 10 Pa for 2 s, then CH3CH2I at 100 Pa for 10 s, then H2 at 100 Pa for 10 s, each followed by 5 s in vacuum.", "method": {"slab": "The slab was cut from the crystal at rev-vdW-DF2's lattice (a = 2.711, c = 4.276 Å), and is 6.4 Å thick, with its lowest 50% of atoms held.", "dft": "Plane-wave PAW DFT in our DFT code. Each adsorbed fragment and each step was calculated alone on a slab about 11 to 14 Å wide. Learned potentials proposed poses and paths, and rev-vdW-DF2 gave the structures and the adsorbates' harmonic vibrations. r²SCAN+rVV10, optB88-vdW and RPBE are single points on those. optB88-vdW is close kin to rev-vdW-DF2, so their agreement shows little. RPBE has no dispersion, and can leave a molecule unbound on those structures, which acts as a false barrier to its landing, so its kinetics means little for bulky precursors.", "network": "The steps were listed by rule: the loss of each ligand, the scissions of small fragments, chosen transfers of H and of ligands, and the ways to volatile products. A step outside that list may be faster. A metal complex or silane that any of our cycles doses is taken only in the pose in which it lands, even where a step makes it on the face. Some have a form that is lower by 0.2 to about 2 eV, so such a step can be far too slow. A larger ligand breaks down only by the one or two routes that a rough search with the learned potential PET-MAD found easiest, and takes H in one order. That choice matters: for one Ru precursor, adding other cycles' carbon fragments cut the growth 7 to 600 times, and the precursor's own deposition thousands of times.", "rates": "Harmonic transition-state theory, on the adsorbates' own modes less a saddle's lowest, with those under 50 cm⁻¹ raised to that, and ideal gases with their full entropy. There's no tunnelling, and equivalent paths count once. Diffusion and a molecule's landing in its adsorbed state are assumed to have no barrier. An atom joins or leaves a solid, with no barrier, as a bare adatom. On a flat face a lone one usually lies well above the solid, so the last ligand may leave more easily at a real step or island. A metal atom can also do so with one of the face's O, as at a kink, and in a further run with one halogen. Either can give etching, which may or may not be real. Where DFT's layers of a compound film's own elements, or of Al or Zn, gather into islands, atoms also pass straight between those and the solids, which can speed etching as well as growth, though a step's values are a lone adatom's. Other atoms first have to leave theirs.", "simulation": "Our own mean-field rate equations, with 15 sites a nm² and nothing fitted to measurements, ran from the clean face for up to 100 cycles. Residues can go on building up for thousands, so even a growth that isn't marked as still changing may later fall, or stop. By-products never return, one with a metal, Si or B but no C or H leaves no faster than its vapour pressure in that functional allows (where it isn't also a reactant, and the calculated solids and 100 Pa of O2 can make it up; RPBE's is often many powers of ten above the others', and can give false etching), and the face keeps its structure. In a cycle, residues stay on top and block the face, and a solid that their chemical potentials favour is only noted. The precursor was also run by itself, on the steps that all its cycles on this face share, and once more with its metal's carbides, nitrides, oxides and phosphides free to grow and one atomic layer of the film within reach. Any carbon of its own can also become graphite, with no barrier, in a third such run, and in no other. In those three its own O, and its N except on a nitride, are crowded as its other fragments are. No other solid has a surface of its own, so the model can miss the growth of an oxide that ends a real window. The cycles ended sooner only where they repeated exactly, or were very slow to integrate. Any others are marked as still changing if their deposit varied by over 5% plus 0.005 atoms a nm² in the last 30, unless they swing. A swing's mean can depend on the time steps. Bare foreign adatoms that are under 1e-20 a site name no solid, unless the face also holds islands of them, or bare carbon chains.", "crowding": "A fragment's binding weakens as in DFT's layers of it, or of one with the same two or more atoms other than H, and steeply beyond the densest, which a small cell can make too sharp for a large ligand. Any other, and NH3, is raised by the layer's spreading pressure times its van der Waals footprint, and if it's volatile by at most its binding. Any attraction in DFT's layers is left out, unless single atoms gather into islands. A gas with a calculated vapour pressure counts as volatile above 1e-4 Pa, a sharp switch that can itself start or stop the growth. Only this cycle's own layers lend their curves, so another cycle on this face may crowd the same fragment differently. A molecule that may lie on top of the layer takes almost no room, so one that evaporates slowly can pile up past a layer. A metal complex's saddle is raised as its reactants are, and any other by the mean of its two sides. There are no hydrogen bonds between unlike species, so NH3 and H2O are hindered too much. In 5678 of our rev-vdW-DF2 calculations of a fragment or a saddle in a layer of another, made after this rule was chosen, the mean rise was 0.52 eV, and 0.80 eV by this rule, whose mean error was 0.50 eV (77% of the rises' mean size). 40% of those layers were of O, CO, Cl or F, and 75% on pure metals. A full layer can jam, since a step's products need their whole size in it, which can give a false lack of growth. Growth can be very sensitive to those sizes: making one residue 7% smaller cut one cycle's a hundredfold, and giving fragments that differ only in H their own sizes, in place of one, moved some onsets by over 200 K, in several functionals alike. The model also assumes that H crowds only H, that bare metal atoms crowd only each other, that a co-reactant's own O, N, halogen, Si, B, Al or Zn species crowd only each other (but for O beside a halide or oxide precursor), and that all the rest crowd each other. In DFT's layers those groups do crowd each other. The assumption stands in for a real layer's defects and for reactions on top of it, so the groups' amounts can add up to more than a real face holds. One further run has a single group. Where a layer was calculated in two cells, and its lone fragment binds more strongly in the wider one than in the narrower, that gain is left out, as is any smaller repulsion."}, "checks_against_measurements": ["This model missed our pass mark against published processes (70% of each outcome right, and temperatures within 50 K, better than guessing their median and 75% in order). So did an earlier version, whose cases guided its changes. It ran at its own doses, on flat faces, and is fitted to no case, but wasn't built blind to any. Growth counted, self-limited or not, at any temperature that the paper tried, unless one foreign solid stayed favoured. The figures are rev-vdW-DF2's. Its new cases are too few for a pass. Of 6 processes that grew the metal, it grew it in 3, but all of those are just old cases with one more dose. In 6 that grew an oxide or a nitride, it grew no metal, but nothing else either. For 7 precursors, its temperatures of decomposition were a mean 219 K from the published ones (42% of the absolute temperature; +162 K with its sign), or 120 K (23%; +40 K) if their carbon can become graphite, against 85 K for guessing their median. Many of the published ones are only upper bounds, and one is disputed. On the old cases, which are no test of the changes, it grew the metal in 19 of the 24 that did (RPBE in 4, and rev-vdW-DF2 in 2 if every adsorbate crowds every other), and wrongly in 3 of the 11 that didn't. It was off by 78 K (16%; +58 K) in 18 lowest reported temperatures of growth, against 47 K for guessing, and by 267 K (50%; +255 K) in 8 of decomposition, or 126 K (24%; +37 K) with graphite, against 86 K. Temperatures outside 50 to 650 °C count as those ends, and without graphite 9 of the 15 precursors didn't decompose below 650 °C. Most of the processes that grew the metal burn the ligands of Ru, Rh or Ir, and none confirms the model's growth from a chloride, or of a silicide or an aluminide.", "Against the tabulated enthalpies of 26 whole reactions of 12 precursors (halides, carbonyls and RuO₄), for each molecule of precursor, the mean absolute error was 1.57 eV (47% of the mean size) in rev-vdW-DF2, 1.59 (47%) in r²SCAN+rVV10, 1.94 (57%) in optB88-vdW and 1.76 (52%) in RPBE. Every one was too far uphill in every method, so the methods' spread doesn't show this error. VASP repeated three of them in all but RPBE, and was a further 0.05 to 0.36 eV uphill (2% to 13% of the error). In rev-vdW-DF2, 93 differences between them of over 0.3 eV (5.1 on average) were 15% off, and 95% had the right sign. So rev-vdW-DF2 missed our pass mark (0.5 eV and 15%). For 3 that burn two precursors' ligands, the mean absolute error was 5.53 eV (8.9% of the mean size) in rev-vdW-DF2, 4.46 (7.1%) in r²SCAN+rVV10, 5.67 (9.1%) in optB88-vdW and 4.88 (7.8%) in RPBE. So rev-vdW-DF2 missed our pass mark (the same).", "Against 15 barriers of small molecules on Ru, Rh, Ir and NiAl, derived from measurements (three are those of functionals that match molecular beams, one of them RPBE), the mean absolute error was 0.41 eV (46% of the mean size) in rev-vdW-DF2, 0.50 (55%) in r²SCAN+rVV10, 0.35 (39%) in optB88-vdW and 0.16 (18%) in RPBE. On average rev-vdW-DF2 put the 7 from the gas 0.56 eV (77%) too low, the 5 splittings on the surface 0.29 eV (31%) too low and the 3 recombinations 0.28 eV (22%) too high. In rev-vdW-DF2, 29 differences between them of over 0.2 eV (0.87 on average) were 58% off, and 86% had the right sign. So rev-vdW-DF2 missed our pass mark (0.2 eV and 25%, with differences under 50% off and 85% right in sign). RPBE met it. Trends between faces are barely tested. No measured case had a halogen, a precursor or a large ligand, or was on Mo or a silicide.", "Against 9 binding energies of H, O and small molecules on Ru, Rh and Ir, derived from measurements, the mean absolute error was 0.33 eV (29% of the mean size) in rev-vdW-DF2, 0.49 (43%) in r²SCAN+rVV10, 0.33 (29%) in optB88-vdW and 0.29 (25%) in RPBE. In rev-vdW-DF2, all of them were too strong. RPBE's error is mostly that of NH₃ and two alkanes, which it binds too weakly or not at all. In rev-vdW-DF2, 7 differences between them of over 0.2 eV (0.61 on average) were 25% off, and 100% had the right sign. So rev-vdW-DF2 missed our pass mark (0.2 eV and 25%, with differences under 50% off and 85% right in sign). Trends between faces are barely tested. No measured case had a halogen, a precursor or a large ligand, or was on Mo or a compound."], "this_network": {"fragments": 57, "steps": {"with a saddle": 65, "with an estimated top": 5, "dropped, since a fragment of theirs falls apart by itself": 2}, "layers": 8}, "how_steps_are_given": "Each functional's list is the reaction energy and the barrier (electronic, in eV), and log10 of the rate constant per second at 200, 300 and 400 °C. All are for the bare face, and count from reactants that lie apart, so crowding changes them. A rate is the constant times each reactant's coverage, and a landing's is for one site at its dose's pressure. The bonds and the prefactor are rev-vdW-DF2's, and the prefactor goes with the electronic barrier at 300 °C. The lists of fastest steps rank only scissions, chosen transfers and desorption, and not additions or most other reverse steps, which may be faster.", "cycle": {"simulation": "rev-vdW-DF2's at 300 °C", "outcome": "self-limited growth, with solid C favoured", "its last cycle's balance for each Ru atom, to two figures, without traces but with side reactions, which an endless supply of gas can make huge": "Ru(dmpd)2(g) + 0.066 CH3CH2I(g) + 7.1 H2(g) → Ru(s) + 0.69 CH3CHCH2(g) + 4 C2H4(g) + 4.1 CH4(g)", "route": "One closed route along that cycle's net flows, for one unit of Ru. Others run beside it, so its net reaction needn't be the balance. On balance this route takes up no CH3CH2I.", "net": {"reaction": "Ru(dmpd)2(g) + 3 H2(g) → Ru(s) + 7 C2H4(g)", "electronic energy, and free energy at 200, 300 and 400 °C with each gas at 1 bar, in eV": {"rev-vdW-DF2": [2.45, -0.46, -1.09, -1.69], "r²SCAN+rVV10": [2.69, -0.22, -0.84, -1.45], "optB88-vdW": [2.26, -0.64, -1.27, -1.88], "RPBE": [0.75, -2.16, -2.79, -3.39]}, "agreement": "The functionals agree on the sign at 300 °C, where they differ by up to 1.95 eV, or 130% of its mean size.", "by_other_methods": {"about": "Enthalpy at 298 K, partly from measurement. The gases and the solid's free atoms are in each method, in Gaussians, with rev-vdW-DF2's vibrations. The atoms condense by their elements' measured enthalpies of sublimation (CRC Handbook, 2000), and a compound forms from its elements in rev-vdW-DF2. It has no spin–orbit coupling, whose lowering of a heavy atom would put deposition further downhill. No rate or simulation uses it. Against the tabulated enthalpies of 12 reductions of gaseous halides and oxides by H₂, the mean absolute error was 0.46 eV (20% of the mean size) in ωB97M-V, 0.55 (23%) in ωB97M(2) and 0.35 (15%) in CCSD(T). So ωB97M-V missed our pass mark (0.5 eV and 15%). On the 26 reactions by which the slabs' methods were checked, the mean absolute error was 0.72 eV (21% of the mean size) in ωB97M-V, 0.85 (25%) in ωB97M(2) and 0.32 (9.4%) in CCSD(T). On the 3 that burn ligands, the mean absolute error was 1.68 eV (2.7% of the mean size) in ωB97M-V, 1.68 (2.7%) in ωB97M(2) and 0.32 (2.1%) in CCSD(T) (on the 1 that gave a value). No scored case had Rh or Ir.", "enthalpy_at_25_°C_eV": {"CCSD(T)": 2.3, "ωB97M-V": 1.84, "ωB97M(2)": 2.85}}}, "doses": [{"dose": "Ru(dmpd)2", "sum": "Ru(dmpd)2(g) + 2 C* → Ru(s) + 4 CH3C(C)C* + 5 H2(g)", "steps": [{"step": "Ru(dmpd)2(g) → Ru(dmpd)2*", "rev-vdW-DF2": [-1.45, 0.0, 3.7, 3.6, 3.6], "r²SCAN+rVV10": [-1.95, 0.0, 3.7, 3.6, 3.6], "optB88-vdW": [-1.42, 0.0, 3.7, 3.6, 3.6], "RPBE": [0.96, 0.96, -10.4, -8.7, -7.5]}, {"step": "Ru(dmpd)2* → Ru(CH3C(CH)CHC(CH2)CH3)(dmpd)* + H*", "rev-vdW-DF2": [-3.03, 0.23, 12.1, 12.3, 12.5], "r²SCAN+rVV10": [-3.22, 0.25, 11.9, 12.1, 12.3], "optB88-vdW": [-2.74, 0.29, 11.5, 11.8, 12.0], "RPBE": [-1.81, 0.35, 10.8, 11.2, 11.6], "bonds_at_the_saddle": "C–H 1.54 Å", "log10_prefactor": 14.3}, {"step": "Ru(CH3C(CH)CHC(CH2)CH3)(dmpd)* → Ru(dmpd)* + CH3C(CH)CHC(CH2)CH3*", "rev-vdW-DF2": [-0.43, 0.51, 8.1, 9.1, 9.9], "r²SCAN+rVV10": [-0.57, 0.46, 8.6, 9.5, 10.2], "optB88-vdW": [-0.37, 0.45, 8.7, 9.7, 10.3], "RPBE": [-0.68, 0.3, 10.3, 11.0, 11.4], "bonds_at_the_saddle": "Ru–C 2.62 Å", "log10_prefactor": 13.6}, {"step": "Ru(dmpd)* → Ru(CH3C(CH)CHC(CH2)CH3)* + H*", "rev-vdW-DF2": [-0.36, 0.4, 10.2, 10.7, 11.1], "r²SCAN+rVV10": [-0.34, 0.42, 10.0, 10.6, 11.0], "optB88-vdW": [-0.3, 0.48, 9.3, 10.0, 10.5], "RPBE": [-0.18, 0.68, 7.2, 8.3, 9.0], "bonds_at_the_saddle": "C–H 1.57 Å", "log10_prefactor": 14.2}, {"step": "Ru(CH3C(CH)CHC(CH2)CH3)* → Ru* + CH3C(CH)CHC(CH2)CH3*", "rev-vdW-DF2": [-0.43, 0.49, 7.2, 8.1, 8.7], "r²SCAN+rVV10": [-0.49, 0.53, 6.8, 7.7, 8.4], "optB88-vdW": [-0.3, 0.52, 6.9, 7.8, 8.5], "RPBE": [-0.19, 0.71, 4.9, 6.1, 7.1], "bonds_at_the_saddle": "Ru–C 3.18 Å", "log10_prefactor": 12.4}, {"step": "CH3C(CH)CHC(CH2)CH3* → CH3C(C)CHC(CH2)CH3* + H*", "times": "2", "rev-vdW-DF2": [-0.42, 0.18, 12.1, 12.3, 12.5], "r²SCAN+rVV10": [-0.47, 0.18, 12.1, 12.4, 12.5], "optB88-vdW": [-0.4, 0.21, 11.8, 12.1, 12.3], "RPBE": [-0.41, 0.2, 11.9, 12.2, 12.4], "bonds_at_the_saddle": "C–H 1.56 Å", "log10_prefactor": 13.9}, {"step": "CH3C(C)CHC(CH2)CH3* → CH3C(C)CHC(CH)CH3* + H*", "times": "2", "rev-vdW-DF2": [-0.51, 0.31, 10.9, 11.3, 11.6], "r²SCAN+rVV10": [-0.6, 0.26, 11.5, 11.8, 12.0], "optB88-vdW": [-0.42, 0.4, 10.0, 10.6, 11.0], "RPBE": [-0.48, 0.34, 10.6, 11.1, 11.4], "bonds_at_the_saddle": "C–H 1.48 Å", "log10_prefactor": 14.0}, {"step": "CH3C(C)CHC(CH)CH3* → CH3C(C)CHC(C)CH3* + H*", "times": "2", "rev-vdW-DF2": [-0.4, 0.16, 12.3, 12.5, 12.6], "r²SCAN+rVV10": [-0.44, 0.16, 12.4, 12.6, 12.7], "optB88-vdW": [-0.39, 0.19, 12.1, 12.3, 12.5], "RPBE": [-0.4, 0.17, 12.2, 12.4, 12.6], "bonds_at_the_saddle": "C–H 1.56 Å", "log10_prefactor": 13.9}, {"step": "CH3C(C)CHC(C)CH3* → CH3C(C)CH* + CH3CC*", "times": "2", "rev-vdW-DF2": [0.49, 1.47, -1.6, 1.1, 2.9], "r²SCAN+rVV10": [0.43, 1.51, -2.0, 0.7, 2.6], "optB88-vdW": [0.57, 1.55, -2.4, 0.4, 2.4], "RPBE": [0.4, 1.47, -1.5, 1.1, 2.9], "bonds_at_the_saddle": "C–C 2.09 Å", "log10_prefactor": 14.0}, {"step": "CH3C(C)CH* → CH3C(C)C* + H*", "times": "2", "rev-vdW-DF2": [0.07, 0.63, 7.6, 8.6, 9.3], "r²SCAN+rVV10": [0.05, 0.65, 7.5, 8.5, 9.2], "optB88-vdW": [0.16, 0.71, 6.8, 7.9, 8.7], "RPBE": [0.14, 0.7, 6.9, 8.0, 8.7], "bonds_at_the_saddle": "C–H 1.66 Å", "log10_prefactor": 14.2}, {"step": "CH3CC* + C* → CH3C(C)C*", "times": "2", "rev-vdW-DF2": [0.26, 1.08, 1.4, 3.4, 4.8], "r²SCAN+rVV10": [0.4, 1.21, -0.1, 2.2, 3.8], "optB88-vdW": [0.23, 1.06, 1.6, 3.6, 5.0], "RPBE": [0.21, 1.05, 1.6, 3.6, 5.0], "bonds_at_the_saddle": "C–C 2.05 Å", "log10_prefactor": 12.8}, {"step": "2 H* → H2*, with no saddle by assumption", "times": "5", "note": "Many starts of H2* fell apart as they relaxed on the learned potential PET-MAD, so the simulation lets it split and rejoin with no saddle, beside any path that has one. DFT didn't test that.", "reaction_energy_eV": {"rev-vdW-DF2": 0.71, "r²SCAN+rVV10": 0.77, "optB88-vdW": 0.67, "RPBE": 0.66}}, {"step": "H2* → H2(g)", "times": "5", "rev-vdW-DF2": [0.52, 0.52, 9.1, 9.9, 10.5], "r²SCAN+rVV10": [0.69, 0.69, 7.3, 8.5, 9.3], "optB88-vdW": [0.44, 0.44, 9.9, 10.6, 11.1], "RPBE": [0.28, 0.28, 11.6, 12.0, 12.3], "log10_prefactor": 14.5}, {"step": "Ru* → Ru(s)", "reaction_energy_eV": {"rev-vdW-DF2": -1.34, "r²SCAN+rVV10": -1.37, "optB88-vdW": -1.26, "RPBE": -1.24}}]}, {"dose": "H2", "sum": "4 CH3C(C)C* + 8 H2(g) → 7 C2H4(g) + 2 C*", "steps": [{"step": "CH3C(C)C* → CH3CC* + C*", "times": "4", "rev-vdW-DF2": [-0.26, 0.82, 5.0, 6.5, 7.6], "r²SCAN+rVV10": [-0.4, 0.82, 5.1, 6.6, 7.6], "optB88-vdW": [-0.23, 0.82, 5.0, 6.5, 7.6], "RPBE": [-0.21, 0.84, 4.9, 6.4, 7.5], "bonds_at_the_saddle": "C–C 2.05 Å", "log10_prefactor": 13.8}, {"step": "CH3CC* → CH3C* + C*", "times": "4", "rev-vdW-DF2": [-0.33, 0.95, 3.1, 4.8, 6.0], "r²SCAN+rVV10": [-0.43, 0.98, 2.9, 4.6, 5.9], "optB88-vdW": [-0.35, 0.95, 3.2, 4.9, 6.1], "RPBE": [-0.28, 0.96, 3.0, 4.7, 5.9], "bonds_at_the_saddle": "C–C 2.07 Å", "log10_prefactor": 13.2}, {"step": "H2(g) → H2*", "times": "8", "rev-vdW-DF2": [-0.52, 0.0, 5.8, 5.7, 5.7], "r²SCAN+rVV10": [-0.69, 0.0, 5.8, 5.7, 5.7], "optB88-vdW": [-0.44, 0.0, 5.8, 5.7, 5.7], "RPBE": [-0.28, 0.0, 5.8, 5.7, 5.7]}, {"step": "CH3C* → CH2C* + H*", "times": "4", "rev-vdW-DF2": [-0.1, 0.47, 8.3, 8.9, 9.4], "r²SCAN+rVV10": [-0.18, 0.42, 8.8, 9.3, 9.8], "optB88-vdW": [-0.01, 0.56, 7.3, 8.1, 8.7], "RPBE": [0.08, 0.64, 6.5, 7.5, 8.2], "bonds_at_the_saddle": "C–H 1.61 Å", "log10_prefactor": 13.1}, {"step": "H2* → 2 H*, with no saddle by assumption", "times": "8", "note": "Many starts of H2* fell apart as they relaxed on the learned potential PET-MAD, so the simulation lets it split and rejoin with no saddle, beside any path that has one. DFT didn't test that.", "reaction_energy_eV": {"rev-vdW-DF2": -0.71, "r²SCAN+rVV10": -0.77, "optB88-vdW": -0.67, "RPBE": -0.66}}, {"step": "C* + H* → CH*", "times": "3", "rev-vdW-DF2": [-0.05, 0.79, 4.9, 6.4, 7.5], "r²SCAN+rVV10": [0.04, 0.86, 4.2, 5.8, 7.0], "optB88-vdW": [-0.11, 0.79, 5.0, 6.4, 7.5], "RPBE": [-0.12, 0.78, 5.1, 6.6, 7.6], "bonds_at_the_saddle": "C–H 1.62 Å", "log10_prefactor": 13.4}, {"step": "CH* + C* → CHC*", "times": "3", "rev-vdW-DF2": [0.3, 1.35, -1.4, 1.1, 2.9], "r²SCAN+rVV10": [0.41, 1.48, -2.8, 0.0, 1.9], "optB88-vdW": [0.32, 1.36, -1.5, 1.1, 2.8], "RPBE": [0.26, 1.31, -0.9, 1.5, 3.2], "bonds_at_the_saddle": "C–C 2.12 Å", "log10_prefactor": 13.0}, {"step": "CHC* + H* → CH2C*", "times": "3", "rev-vdW-DF2": [0.1, 0.9, 3.8, 5.4, 6.6], "r²SCAN+rVV10": [0.18, 0.94, 3.3, 5.1, 6.3], "optB88-vdW": [-0.03, 0.91, 3.7, 5.4, 6.6], "RPBE": [-0.05, 0.89, 3.9, 5.6, 6.8], "bonds_at_the_saddle": "C–H 1.48 Å", "log10_prefactor": 13.4}, {"step": "CH2C* + H* → CH2CH*", "times": "7", "rev-vdW-DF2": [0.52, 0.62, 6.5, 7.7, 8.5], "r²SCAN+rVV10": [0.57, 0.66, 6.1, 7.3, 8.2], "optB88-vdW": [0.5, 0.62, 6.5, 7.7, 8.5], "RPBE": [0.49, 0.6, 6.7, 7.8, 8.6], "bonds_at_the_saddle": "C–H 1.52 Å", "log10_prefactor": 13.1}, {"step": "CH2CH* + H* → C2H4*", "times": "7", "rev-vdW-DF2": [0.31, 6.7, 7.9, 8.7], "r²SCAN+rVV10": [0.35, 0.62, 6.4, 7.6, 8.4], "optB88-vdW": [0.27, 6.7, 7.9, 8.7], "RPBE": [0.28, 0.58, 6.8, 8.0, 8.7], "bonds_at_the_saddle": "C–H 1.57 Å", "log10_prefactor": 13.1}, {"step": "C2H4* → C2H4(g)", "times": "7", "rev-vdW-DF2": [1.45, 1.45, 1.4, 4.1, 6.0], "r²SCAN+rVV10": [1.72, 1.72, -1.5, 1.7, 3.9], "optB88-vdW": [1.28, 1.28, 3.3, 5.6, 7.3], "RPBE": [0.53, 0.53, 11.2, 12.2, 12.9], "log10_prefactor": 16.9}]}]}, "competing_reactions": {"fastest_steps_of_each_reactant_and_ligand": {"Ru(dmpd)2*": [{"step": "Ru(dmpd)2* → Ru(CH3C(CH)CHC(CH2)CH3)(dmpd)* + H*", "values": "as above"}, {"step": "Ru(dmpd)2* → Ru(dmpd)* + dmpd*", "note": "Its top isn't a converged saddle, but is held where a learned potential's was.", "rev-vdW-DF2": [-3.02, 0.3, 9.8, 10.3, 10.5], "r²SCAN+rVV10": [-3.33, 0.32, 9.7, 10.1, 10.4], "optB88-vdW": [-2.71, 0.31, 9.7, 10.1, 10.4], "RPBE": [-2.06, 0.36, 9.2, 9.7, 10.1], "log10_prefactor": 12.9}, {"step": "Ru(dmpd)2* + H* → Ru(dmpd)* + Hdmpd*", "note": "Its top isn't a converged saddle, but is held where a learned potential's was.", "rev-vdW-DF2": [-2.46, 6.2, 7.2, 7.9], "r²SCAN+rVV10": [-2.69, 0.62, 5.9, 6.9, 7.7], "optB88-vdW": [-2.31, 0.61, 6.0, 7.1, 7.8], "RPBE": [-1.69, 0.66, 5.4, 6.6, 7.4], "log10_prefactor": 12.4}, {"step": "Ru(dmpd)2* → Ru(dmpd)2(g)", "rev-vdW-DF2": [1.45, 1.45, 1.4, 4.2, 6.2], "r²SCAN+rVV10": [1.95, 1.95, -3.9, -0.2, 2.4], "optB88-vdW": [1.42, 1.42, 1.8, 4.5, 6.4], "RPBE": [-0.96, 0.0, 13.0, 13.1, 13.1], "log10_prefactor": 17.0}], "CH3CH2I*": [{"step": "CH3CH2I* → C2H5* + I*", "note": "In DFT further bonds parted beyond its top.", "rev-vdW-DF2": [-1.63, 0.1, 12.6, 12.7, 12.8], "r²SCAN+rVV10": [-1.84, 0.13, 12.3, 12.5, 12.6], "optB88-vdW": [-1.51, 0.11, 12.5, 12.7, 12.7], "RPBE": [-1.32, 0.16, 12.0, 12.2, 12.4], "bonds_at_the_saddle": "C–I 2.59 Å", "log10_prefactor": 13.6}, {"step": "CH3CH2I* → C2H4* + H* + I*", "note": "In DFT further bonds parted beyond its top. No minimum was found for CH2CH2I*, whose pieces stand for it.", "rev-vdW-DF2": [-2.09, 0.1, 12.6, 12.7, 12.8], "r²SCAN+rVV10": [-2.39, 0.13, 12.3, 12.5, 12.6], "optB88-vdW": [-1.86, 0.11, 12.5, 12.6, 12.7], "RPBE": [-1.54, 0.17, 12.0, 12.2, 12.3], "bonds_at_the_saddle": "C–H 1.17 Å", "log10_prefactor": 13.6}, {"step": "CH3CH2I* → CH3CH2I(g)", "rev-vdW-DF2": [1.43, 1.43, 1.5, 4.0, 5.7], "r²SCAN+rVV10": [1.64, 1.64, -0.8, 2.1, 4.1], "optB88-vdW": [1.4, 1.4, 1.8, 4.3, 6.0], "RPBE": [0.44, 0.44, 12.0, 12.7, 13.1], "log10_prefactor": 16.6}], "H2*": [{"step": "H2* → 2 H*", "rev-vdW-DF2": [-0.71, 0.04, 13.0, 13.1, 13.1], "r²SCAN+rVV10": [-0.77, 0.02, 13.0, 13.1, 13.1], "optB88-vdW": [-0.67, 0.05, 13.0, 13.1, 13.1], "RPBE": [-0.66, 0.04, 13.0, 13.1, 13.1], "bonds_at_the_saddle": "H–H 1.18 Å", "log10_prefactor": 13.4}, {"step": "H2* → H2(g)", "values": "as above"}], "dmpd*": [{"step": "dmpd* → CH3C(CH)CHC(CH2)CH3* + H*", "rev-vdW-DF2": [-0.44, 0.32, 10.8, 11.2, 11.5], "r²SCAN+rVV10": [-0.46, 0.3, 11.1, 11.5, 11.7], "optB88-vdW": [-0.41, 0.39, 10.1, 10.6, 11.0], "RPBE": [-0.43, 0.35, 10.5, 11.0, 11.3], "bonds_at_the_saddle": "C–H 1.56 Å", "log10_prefactor": 14.1}]}, "the_precursor_alone": {"about": "One dose and purge of the precursor on the clean face at 400 °C, in rev-vdW-DF2's simulation.", "gases_given_off_less_taken_up_per_nm2": {"H2(g)": 9.4, "Ru(dmpd)2(g)": -1.1, "C2H2(g)": 0.33}, "left_on_each_nm2": {"C2*": 4.6, "CH3C(C)C*": 0.98, "CHC*": 0.29, "CH*": 0.24}, "one_of_its_routes": "Ru(dmpd)2(g) → Ru(s) + 2 CH3C(C)C* + 8 H2(g) + 3 C2*", "steps": [{"step": "Ru(dmpd)2(g) → Ru(dmpd)2*", "values": "as above"}, {"step": "Ru(dmpd)2* → Ru(CH3C(CH)CHC(CH2)CH3)(dmpd)* + H*", "values": "as above"}, {"step": "Ru(CH3C(CH)CHC(CH2)CH3)(dmpd)* → Ru(dmpd)* + CH3C(CH)CHC(CH2)CH3*", "values": "as above"}, {"step": "Ru(dmpd)* → Ru(CH3C(CH)CHC(CH2)CH3)* + H*", "values": "as above"}, {"step": "Ru(CH3C(CH)CHC(CH2)CH3)* → Ru* + CH3C(CH)CHC(CH2)CH3*", "values": "as above"}, {"step": "CH3C(CH)CHC(CH2)CH3* → CH3C(C)CHC(CH2)CH3* + H*", "times": "2", "values": "as above"}, {"step": "CH3C(C)CHC(CH2)CH3* → CH3C(C)CHC(CH)CH3* + H*", "times": "2", "values": "as above"}, {"step": "CH3C(C)CHC(CH)CH3* → CH3C(C)CHC(C)CH3* + H*", "times": "2", "values": "as above"}, {"step": "CH3C(C)CHC(C)CH3* → CH3C(C)CH* + CH3CC*", "times": "2", "values": "as above"}, {"step": "CH3C(C)CH* → CH3C(C)C* + H*", "times": "2", "values": "as above"}, {"step": "CH3CC* → CH3C* + C*", "times": "2", "values": "as above"}, {"step": "CH3C* → CH2C* + H*", "times": "2", "values": "as above"}, {"step": "CH2C* → CHC* + H*", "times": "2", "rev-vdW-DF2": [-0.1, 0.81, 6.2, 7.5, 8.4], "r²SCAN+rVV10": [-0.18, 0.77, 6.6, 7.8, 8.7], "optB88-vdW": [0.03, 0.94, 4.8, 6.3, 7.4], "RPBE": [0.05, 0.93, 4.9, 6.4, 7.4], "bonds_at_the_saddle": "C–H 1.48 Å", "log10_prefactor": 14.6}, {"step": "Ru* → Ru(s)", "values": "as above"}, {"step": "CHC* → C2* + H*", "times": "3", "rev-vdW-DF2": [0.48, 1.31, 0.7, 2.9, 4.5], "r²SCAN+rVV10": [0.42, 1.31, 0.7, 2.9, 4.5], "optB88-vdW": [0.52, 1.35, 0.3, 2.6, 4.2], "RPBE": [0.55, 1.37, 0.0, 2.4, 4.0], "bonds_at_the_saddle": "C–H 1.60 Å", "log10_prefactor": 14.4}, {"step": "C* + H* → CH*", "values": "as above"}, {"step": "CH* + C* → CHC*", "values": "as above"}, {"step": "2 H* → H2*, with no saddle by assumption", "times": "8", "values": "as above"}, {"step": "H2* → H2(g)", "times": "8", "values": "as above"}]}, "by_thermodynamics": {"about": "Each reactant's most favourable overall reaction by itself or with the film, whatever its rate, among the calculated solids and this network's gases, by rev-vdW-DF2's free energy at 300 °C.", "Ru(dmpd)2": {"reaction": "Ru(dmpd)2(g) → Ru(s) + 17/2 C(s) + 11/2 CH4(g)", "electronic energy, and free energy at 200, 300 and 400 °C with each gas at 1 bar, in eV": {"rev-vdW-DF2": [-5.66, -8.75, -9.32, -9.88], "r²SCAN+rVV10": [-5.77, -8.85, -9.43, -9.98], "optB88-vdW": [-5.76, -8.85, -9.42, -9.97], "RPBE": [-5.35, -8.43, -9.01, -9.56]}, "agreement": "The functionals agree on the sign at 300 °C, where they differ by up to 0.42 eV, or 5% of its mean size."}, "CH3CH2I": {"reaction": "CH3CH2I(g) → C(s) + CH4(g) + HI(g)", "electronic energy, and free energy at 200, 300 and 400 °C with each gas at 1 bar, in eV": {"rev-vdW-DF2": [-0.24, -0.93, -1.03, -1.14], "r²SCAN+rVV10": [-0.23, -0.91, -1.02, -1.12], "optB88-vdW": [-0.24, -0.92, -1.03, -1.14], "RPBE": [-0.18, -0.86, -0.97, -1.08]}, "agreement": "The functionals agree on the sign at 300 °C, where they differ by up to 0.06 eV, or 6% of its mean size."}, "H2": "none"}, "decomposition_in_the_gas": {"method": "Single points in Gaussian bases in our DFT code, on PBE0-D3(BJ) structures, for the single steps that a search with the learned potential OrbMol-v2 found likeliest. Saddles have transition-state theory's rates, and bonds that break without one a ceiling, from rejoining at every collision. The rates are for 10 Pa of the vapour in 100 Pa of N2, and are forward ones alone, so less is lost where the products rejoin. Surfaces, chains and routes of several steps aren't counted, and can be far faster. Against 5 measured rates of silanes' and aluminium alkyls' eliminations at high pressure, the rates were off by a mean factor of 18.1 in ωB97M-V, 19.8 in PBE0-D3(BJ) and 86.0 in r²SCAN-D4. As free-energy barriers, in ωB97M-V, 8 differences between them of over 0.2 eV (0.68 on average) were 29% off, and 100% had the right sign. So ωB97M-V missed our pass mark (tenfold, with differences under 50% off and 85% right in sign). No transition metal's rate was checked, nor the slowing at low pressure. These rates aren't in the simulation.", "Ru(dmpd)2": {"fastest_at_400_°C": "Ru(dmpd)2 → Ru(CH3C(CH2)CHC(CH2)CH2) + Hdmpd", "log10 of a ceiling on the calculated channels' forward rate per second at 200, 300 and 400 °C": {"ωB97M-V": [-21.6, -14.0, -8.7], "PBE0-D3(BJ)": [-21.3, -13.8, -8.5], "r²SCAN-D4": [-21.9, -14.2, -8.9], "ωB97M(2)": [-26.0, -18.2, -12.5], "CCSD(T)": [-24.2, -16.2, -10.5]}}, "CH3CH2I": {"fastest_at_400_°C": "CH3CH2I → C2H5 + I", "log10 of a ceiling on the calculated channels' forward rate per second at 200, 300 and 400 °C": {"ωB97M-V": [-9.1, -5.1, -2.4], "PBE0-D3(BJ)": [-9.4, -5.3, -2.5], "r²SCAN-D4": [-8.0, -4.2, -1.5], "ωB97M(2)": [-10.2, -6.0, -3.1], "CCSD(T)": [-10.0, -5.8, -3.0]}}, "H2": {"fastest_at_400_°C": "H2 → 2 H", "log10 of a ceiling on the calculated channels' forward rate per second at 200, 300 and 400 °C": {"ωB97M-V": [-39.8, -31.6, -25.8], "PBE0-D3(BJ)": [-38.0, -30.1, -24.5], "r²SCAN-D4": [-39.4, -31.3, -25.6], "ωB97M(2)": [-39.8, -31.6, -25.8], "CCSD(T)": [-40.2, -31.9, -26.1]}}}}, "simulated_growth": {"about": "Simulated every 25 °C. Growth is the metal's atoms a nm² in the last cycle, and counts from 0.15. It's unlimited, as in chemical vapour deposition, if it's over 30 or if a dose of the precursor by itself still deposits over a quarter as much after 200 to 1,900 s of it, on the shared steps, which lack any traps or routes that this cycle's add. That deposit may then still be changing, by tenfold or more. What one reactant deposits otherwise is named at about that share, and etching is a net loss of the metal. Such rates assume an endless supply of gas. Self-limited growth needn't be saturated, since the cycle may clear the residues that stop a reactant by itself. A window is where growth is self-limited, the metal's share of the deposit is within 9 at.% of the film's, the precursor doesn't go on depositing with its residues, and no foreign solid is named. One is named only if it's favoured at the end of every dose (in unlimited growth, of the precursor's), among the elements and the incomplete set of compounds, nearly all binary, that were calculated. The face also has to hold over one atom a nm² of each of its foreign elements, even if only in whole ligands, so a solid may be favoured within a window too. Of several, the one that gains most for each of its atoms is named, though another may be more stable. All four functionals put every checked deposition from a halide, a carbonyl or RuO4 too far uphill, by about half of its enthalpy's mean size, so a lack of growth, or etching, may be false even where they agree.", "doubt": "The precursor's carbon has no sink in the model's main runs, so any that stays shuts the face, and limits the growth by assumption. A lack of deposition by the precursor alone, or a window's upper end, is therefore no sign that it's stable. In the other limit, if its carbon can also become graphite with no barrier, which may be too easy, the precursor alone first goes on depositing at 200 °C in rev-vdW-DF2. Only bare C atoms and chains become graphite, so any other fragments can jam the face, and delay that by over 100 K.", "rev-vdW-DF2": {"outcomes": {"50 to 175 °C": "no growth of Ru, with solid C favoured", "200 to 650 °C": "self-limited growth, with solid C favoured"}, "°C": [100, 150, 200, 250, 300, 350, 400], "Ru in a cycle": [0.059, 0.033, 0.23, 0.37, 0.51, 0.63, 0.65], "Ru from the precursor alone, with no sink for its carbon": [0, 0, 0, 0, 0, 0, 0], "Ru from the precursor alone, if its residues can form solids, and its carbon graphite, with no barrier": [0, 0, 1.3, 1.7, 190, 1700, 8800], "C left in broken ligands by its first dose": [18, 18, 17, 17, 17, 16, 14], "at_175_°C_where_the_cycles_give_no_growth": {"left_on_each_nm2": {"I*": 6.9, "CH*": 3.9, "CH3C(C)C*": 2.4, "CHC*": 0.38}, "most_limiting_step": "CH3CC* + C* → CH3C(C)C*, in the dose and purge of Ru(dmpd)2. Its barrier on the bare face is 1.08 eV. Made ten times faster both ways, it raises the growth a few cycles later from 0.11 to 0.19, the most of 18 tried that pile up no residue. Over the last 20 of 200 more cycles the mean growth is 0.19 with that haste, and 0.11 without."}}, "r²SCAN+rVV10": {"outcomes": {"50 °C": "no growth of Ru, with solid C favoured", "75 °C": "no growth of Ru", "100 to 200 °C": "no growth of Ru, with solid C favoured", "225 to 275 °C": "self-limited growth, with solid C favoured", "300 to 650 °C": "self-limited growth"}, "°C": [100, 150, 200, 250, 300, 350, 400], "Ru in a cycle": [0.058, 0.023, 0.095, 0.54, 0.95, 1.0, 0.97], "Ru from the precursor alone, with no sink for its carbon": [0, 0, 0, 0, 0, 0, 0], "Ru from the precursor alone, if its residues can form solids, and its carbon graphite, with no barrier": [0, 0, 0, 1.4, 1.8, 120, 2100], "C left in broken ligands by its first dose": [18, 18, 17, 17, 17, 17, 16], "at_200_°C_where_the_cycles_give_no_growth": {"left_on_each_nm2": {"I*": 6.9, "CH*": 2.3, "CH3C(C)C*": 2.2, "H*": 1.7}, "most_limiting_step": "CH3* + H* → CH4*, in the dose and purge of H2. Its barrier on the bare face is 1.28 eV. Made ten times faster both ways, it raises the growth a few cycles later from 0.095 to 0.68, the most of 15 tried that pile up no residue. Over the last 20 of 200 more cycles the mean growth is 0.76 with that haste, and 0.095 without."}}, "optB88-vdW": {"outcomes": {"50 to 150 °C": "no growth of Ru, with solid C favoured", "175 to 650 °C": "self-limited growth, with solid C favoured"}, "°C": [100, 150, 200, 250, 300, 350, 400], "Ru in a cycle": [0.011, 0.059, 0.29, 0.48, 0.72, 0.8, 0.73], "Ru from the precursor alone, with no sink for its carbon": [0, 0, 0, 0, 0, 0, 0], "Ru from the precursor alone, if its residues can form solids, and its carbon graphite, with no barrier": [0, 0, 1.1, 6.4, 69, 420, 2000], "C left in broken ligands by its first dose": [18, 18, 17, 17, 17, 15, 13], "at_150_°C_where_the_cycles_give_no_growth": {"left_on_each_nm2": {"I*": 6.9, "CH3C(C)C*": 3.2, "CH*": 1.3, "CH3CC*": 0.29}, "most_limiting_step": "CH3CC* + C* → CH3C(C)C*, in the dose and purge of Ru(dmpd)2. Its barrier on the bare face is 1.06 eV. Made ten times faster both ways, it raises the growth a few cycles later from 0.059 to 0.14, the most of 18 tried that pile up no residue. Over the last 20 of 200 more cycles the mean growth is 0.13 with that haste, and 0.059 without."}}, "RPBE": {"outcomes": {"50 to 625 °C": "no growth of Ru, with solid C favoured", "650 °C": "no growth of Ru"}, "°C": [100, 150, 200, 250, 300, 350, 400], "Ru in a cycle": [0, 0, 0, 0, 0, 0, 0], "Ru from the precursor alone, with no sink for its carbon": [0, 0, 0, 0, 0, 0, 0], "Ru from the precursor alone, if its residues can form solids, and its carbon graphite, with no barrier": [0, 0, 0, 0, 0, 0, 0], "C left in broken ligands by its first dose": [0, 0, 0, 0, 0, 0, 0], "at_400_°C_where_the_cycles_give_no_growth": {"left_on_each_nm2": {"I*": 4.4, "C*": 2.7}, "most_limiting_step": "Ru(dmpd)2* → Ru(CH3C(CH)CHC(CH2)CH3)(dmpd)* + H*, in the dose and purge of Ru(dmpd)2. Its barrier on the bare face is 0.35 eV. Made ten times faster both ways, it raises the growth a few cycles later from 1.2e-08 to 9.1e-08, the most of 52 tried that pile up no residue. Over the last 20 of 200 more cycles the mean growth is 9.1e-08 with that haste, and 1.2e-08 without."}}, "rev-vdW-DF2, if every adsorbate crowds every other": {"50 °C": "no growth of Ru", "75 to 175 °C": "no growth of Ru, with solid C favoured", "200 to 275 °C": "self-limited growth, with solid C favoured", "300 °C": "no growth of Ru, with solid C favoured", "325 to 425 °C": "self-limited growth, with solid C favoured", "450 °C": "self-limited growth", "475 to 650 °C": "self-limited growth, with solid C favoured"}, "rev-vdW-DF2, if a metal atom can join or leave the film with one halogen, as at a kink": {"50 to 175 °C": "no growth of Ru, with solid C favoured", "200 to 650 °C": "self-limited growth, with solid C favoured"}}, "one_simulated_cycle": {"about": "Cycle 5 of rev-vdW-DF2's simulation at 300 °C, on each nm². Only the largest amounts are given.", "doses": [{"dose": "Ru(dmpd)2", "gases_given_off_less_taken_up": {"H2(g)": 2.2, "Ru(dmpd)2(g)": -0.51}, "left_after_its_purge": {"I*": 6.9, "CH3C(C)C*": 2.2, "CH*": 1.5, "C2*": 1.3, "CHC*": 1.1}}, {"dose": "CH3CH2I", "gases_given_off_less_taken_up": {"H2(g)": 0.35, "CH3CH2I(g)": -0.034, "C2H4(g)": 0.033, "I2(g)": 0.015}, "left_after_its_purge": {"I*": 6.9, "CH3C(C)C*": 2.2, "C2*": 1.7, "CH*": 0.97, "CHC*": 0.83}}, {"dose": "H2", "gases_given_off_less_taken_up": {"H2(g)": -6.2, "CH4(g)": 2.1, "C2H4(g)": 2.0, "CH3CHCH2(g)": 0.35}, "left_after_its_purge": {"I*": 6.9, "C2*": 1.5, "CHC*": 1.4, "C*": 1.1, "CH*": 0.96}}]}, "simulated_window_up_to_400_°C": {"rev-vdW-DF2": "none", "r²SCAN+rVV10": "300 to 400 °C", "optB88-vdW": "none", "RPBE": "none", "agreement": "The functionals disagree on whether there is one.", "rev-vdW-DF2, if every adsorbate crowds every other": "none", "rev-vdW-DF2, if a metal atom can join or leave the film with one halogen, as at a kink": "none", "what the precursor's own deposition leaves of each window if its carbon can also become graphite with no barrier": {"r²SCAN+rVV10": "none"}, "self-limited growth, without the window's other conditions": {"rev-vdW-DF2": "200 to 400 °C", "r²SCAN+rVV10": "225 to 400 °C", "optB88-vdW": "175 to 400 °C", "RPBE": "none"}}}